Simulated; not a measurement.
{"formula": "Sc5Rh2In4", "space_group": "Pbam", "property": "orbital make-up of the electronic states", "method": {"name": "r²SCAN, with Löwdin's projections of the states", "program": "our DFT code", "known_error": "In our tests on 61 crystals, our DFT code and VASP agreed within 0.05 eV on a centre and 1 point on a share nine times in ten, but another choice of orbitals often changes a share by 10 to 60% of itself, and typically moves a centre by 0.1 eV, or by 0.3 for an early metal's d and 0.7 for a metal's p."}, "notes": ["Our DFT code projects the states on free atoms' orbitals, made orthogonal by Löwdin's method, and our own script averages over energy, so counts and shares are approximate.", "A shell's centre is the mean energy of the middle 80% of its filled states, over all its element's atoms, and its marks are the means around their 10% and 90% points. Its count includes its share of the bonds, so a formally empty shell has one too.", "Energies are from the Fermi level, and states are counted down to −12 eV, or −17 for Sc 3d, In 5s and In 5p. A shell may have gaps between its marks, so its centre is a mean and needn't be a level. Weight in a distant band can pull a mark far out, and the centre too.", "Densities of states are of both spins, and are converged to about 5%, except beside narrow peaks and in dips. Those at the Fermi level are averaged over about 0.1 eV, so beside a steep edge they take in its tail.", "The rest of the states lies in shells that aren't named, such as most elements' outer s, or in no orbital, as between the atoms. Most metals' empty p shells aren't projected on, so their neighbours' counts and shares take in part of that weight.", "The d shell of Sc is wide enough to take in part of the neighbours' states, so its weight in the filled states and at the Fermi level can be too high.", "These states are calculated without spin–orbit coupling, which would split In 5p."], "structure": {"cell": {"a": 7.665, "b": 17.56, "c": 3.345}, "sites": [["Sc", "2a", 0, 0, 0], ["Sc", "4g", 0.1241, 0.4138, 0], ["Sc", "4g", 0.2436, 0.7212, 0], ["Rh", "4h", 0.0381, 0.306, 0.5], ["In", "4h", 0.0678, 0.8504, 0.5], ["In", "4h", 0.2033, 0.5672, 0.5]], "relaxed_in": "r²SCAN", "starting_structure": "a calculated one from the Materials Project"}, "values": {"filled_shells": {"Sc 3d": {"electrons_per_atom": 1.8, "centre_eV": -1.86, "lower_mark_eV": -4.5, "upper_mark_eV": -0.3}, "Rh 4d": {"electrons_per_atom": 8.4, "centre_eV": -2.63, "lower_mark_eV": -3.6, "upper_mark_eV": -1.4}, "In 5s": {"electrons_per_atom": 1.2, "centre_eV": -5.91, "lower_mark_eV": -7.8, "upper_mark_eV": -2.4}, "In 5p": {"electrons_per_atom": 2.5, "centre_eV": -2.48, "lower_mark_eV": -5.7, "upper_mark_eV": -0.6}}, "states_at_the_fermi_level_per_eV_per_atom": 0.45, "mean_states_per_eV_per_atom_in_ranges_from_the_fermi_level": {"−1.5 to 0 eV": 0.65, "−0.3 to 0 eV": 0.49, "0 to 0.3 eV": 0.57, "0 to 1.5 eV": 0.59}, "shares_at_the_fermi_level_percent": {"Sc 3d": 56, "In 5p": 25, "Rh 4d": 9, "In 5s": 2, "the rest": 8}, "states_at_the_fermi_level_per_eV_per_atom_of_its_element": {"Sc 3d": 0.56, "Rh 4d": 0.23, "In 5s": 0.025, "In 5p": 0.31}}, "ground_state": {"method": "r²SCAN", "program": "our DFT code", "energy_above_hull_meV_per_atom": 0, "magnetic_order": "none"}, "notes_on_the_results": {"notes": ["Within 1.5 eV of the Fermi level the density of states, per eV and atom and averaged over about 0.1 eV, is highest (0.95) at the upper end of that range. Within 1.5 eV of the Fermi level it is lowest (0.28) at +0.90 eV."]}, "run_times": {"this_property": ["Our DFT code, r²SCAN single point with density of states (22 atoms, 165 k-points, 720-point k-mesh for the density of states): 72 s on 16 vCPUs (AMD EPYC)."]}}